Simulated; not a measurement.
{"formula": "TiNb5C4", "space_group": "C2/m", "property": "plasma frequency and Fermi velocity", "method": {"name": "r²SCAN", "program": "The DFT code and BoltzTraP2 26.3.1", "known_error": "In our tests on 28 metals, its plasma frequencies missed the measured ones by 13% in the median and were mostly too high, most of all in the magnets Fe and FeSn, at 1.7 and 2.6 times the measured."}, "notes": ["BoltzTraP2 interpolated the bands from 1171 irreducible k-points. The sums over the Fermi surface are at 300 K, without spin–orbit coupling. The plasma frequency is Drude's, unscreened. All electrons are taken to have one mean free path λ, which isn't calculated. Correlations that make electrons heavier are left out."], "values": {"plasma_frequency_eV": 3.02, "rms_fermi_velocity_1e5_m_per_s": 3.45, "resistivity_times_mean_free_path_1e-16_ohm_m2": 21.0, "lowest_plasma_frequency_eV": 2.21, "highest_plasma_frequency_eV": 3.54, "resistivity_times_mean_free_path_along_best_axis_1e-16_ohm_m2": 15.7, "resistivity_times_mean_free_path_along_worst_axis_1e-16_ohm_m2": 32.1}, "structure": {"cell": {"a": 13.643, "b": 3.117, "c": 6.23, "beta": 103.93}, "sites": [["Ti", "2a", 0, 0, 0], ["Nb", "2c", 0, 0, 0.5], ["Nb", "4i", 0.3346, 0, 0.6752], ["Nb", "4i", 0.3356, 0, 0.1557], ["C", "4i", 0.1654, 0, 0.0855], ["C", "4i", 0.497, 0, 0.7507]], "relaxed_in": "r²SCAN", "starting_structure": "a calculated one from the Alexandria database"}, "ground_state": {"method": "r²SCAN", "program": "dft", "energy_above_hull_meV_per_atom": 46, "magnetic_order": "none"}, "notes_on_the_results": {"notes": ["The plasma frequency is 3.54 eV along b, 3.13 along c and 2.21 normal to the bc plane, with a root mean square of 3.02. On their own k-mesh, these sums have 0.38 states per eV and atom at the Fermi level.", "The resistivity times λ is 15.7 × 10⁻¹⁶ Ω m² along b, 20.9 at 3° from c and 32.1 at 3° from the normal to the bc plane, with a harmonic mean of 21.0."]}, "run_times": {"this_property": ["r²SCAN single point with band energies, 5 runs (10 atoms, 405 k-points): from 9 s (bands at 168 k-points) to 21 s (bands at 1,171 k-points) on 16 vCPUs (AMD EPYC), summing to 66 s.", "BoltzTraP2, band interpolation and Boltzmann transport, 3 runs (10 atoms): from 3 s (4 bands, 168 irreducible k-points) to 6 s (5 bands, 1,171 irreducible k-points) on 4 vCPUs (AMD EPYC), summing to 12 s.", "Together these used 18 vCPU-minutes."]}}